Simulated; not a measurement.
{"formula": "Li5Ni3Sn2O10", "space_group": "P-1", "property": "relaxed structure and formation energy", "method": {"name": "r²SCAN+U (U = 2.4 eV on Ni)", "program": "dft", "known_error": "On oxides and halides with a U in our tests, it missed measured formation enthalpies by 0.03 eV per atom and volumes by 1% on average. Its competing phases and elements may have used any of our builds. Put on one zero, their energies agreed within 0.13 meV per atom in nine of ten, but about one magnetic run in fifty ended in another state."}, "notes": ["A learned potential took the relaxation's first steps, and DFT finished it. No distortion of lower symmetry was looked for, except any that an order of spins or orbitals brings, so the crystal may be unstable against one.", "The values with spin–orbit coupling rest on a further run, with no atom moved and the spins started along c. All the others leave it out.", "The hull is built from a list of measured and predicted phases of these elements, in the same method. Most of those were relaxed by a learned potential and then loosely by DFT, which in a few left the potential's cell as it was.", "The energies of the metals with a U, and of O₂, F₂ and Cl₂, each have a shift that is fitted to measured formation enthalpies.", "A label such as Li1 counts that element's sites, in the structure's order.", "The formation energy is relative to bcc Li, Ni's fitted energy, grey Sn and O₂'s fitted energy.", "The relaxed crystal is itself among the listed phases, one from the Materials Project.", "In our tests on oxides of divalent Mn or Ni, the gap in r²SCAN with a U was mostly too narrow, by up to 1.8 eV.", "r²SCAN+U can choose the wrong magnetic order, or give one to a crystal that really has none."], "caution": "Some of these results are doubtful; see the notes after them.", "values": {"formation_energy_eV_per_atom": -1.811, "energy_above_hull_meV_per_atom": 20, "band_gap_eV": 0.37, "gap_is_direct": false, "least_direct_gap_eV": 0.5, "density_g_per_cm3": 5.35, "volume_Å3_per_atom": 9.43, "magnetic_order": "ferromagnetic", "kind_of_order_is_decided_in_this_method": false, "net_moment_μB_per_formula_unit": 5.0, "formation_energy_with_spin_orbit_eV_per_atom": -1.808, "band_gap_with_spin_orbit_eV": 0.38, "dimensions_of_bonding": 3, "is_polar": false, "nearest_neighbours_Å": {"Ni–O": 1.94, "Li–O": 1.97, "Sn–O": 2.01}, "neighbours": {"Li1, Li2 and Li3": "6 O at 1.97 to 2.34 Å [LiO₆ octahedron, uneven bonds, angles 83 to 98°]", "Ni1": "6 O (2 at 1.94, 2 at 1.99 and 2 at 2.16 Å) [NiO₆ octahedron, uneven bonds]", "Ni2": "6 O at 2.05 to 2.15 Å [NiO₆ octahedron, angles 86 to 95°]", "Sn": "6 O at 2.01 to 2.10 Å [SnO₆ octahedron, angles 81 to 96°]", "O1": "4 Li at 1.97 to 2.21 Å, 1 Sn at 2.01 Å and 1 Ni at 2.05 Å", "O2 and O5": "3 Ni at 1.99 to 2.16 Å, 1 Sn at 2.08 to 2.10 Å and 2 Li at 2.17 to 2.24 Å", "O3": "2 Ni at 1.94 and 2.06 Å, 3 Li (1 at 2.05, 1 at 2.23 and 1 at 2.34 Å) and 1 Sn at 2.08 Å", "O4": "2 Sn at 2.05 and 2.09 Å and 4 Li at 2.06 to 2.25 Å"}, "shortest_distances_of_other_pairs_Å": {"Li–Li": 2.75, "Li–Ni": 2.9, "Li–Sn": 2.93, "Ni–Ni": 2.98, "Ni–Sn": 2.98, "Sn–Sn": 3.05}, "lowest_mixture_of_other_formulas": [{"formula": "Li2SnO3", "space_group": "C2/c", "share_of_atoms": 0.6, "formation_energy_eV_per_atom": -2.135}, {"formula": "NiO", "space_group": "Fm-3m", "share_of_atoms": 0.25, "formation_energy_eV_per_atom": -1.234, "structure_is_from": "the Materials Project"}, {"formula": "Li2NiO3", "space_group": "C2/m", "share_of_atoms": 0.15, "formation_energy_eV_per_atom": -1.604, "structure_is_from": "the Materials Project"}], "energy_above_that_mixture_meV_per_atom": 20}, "structure": {"cell": {"a": 5.149, "b": 5.156, "c": 7.907, "alpha": 108.06, "beta": 101.22, "gamma": 100.85}, "sites": [["Li", "1a", 0, 0, 0], ["Li", "2i", 0.0812, 0.2046, 0.703], ["Li", "2i", 0.2723, 0.5827, 0.0972], ["Ni", "1f", 0.5, 0, 0.5], ["Ni", "2i", 0.2005, 0.3968, 0.4001], ["Sn", "2i", 0.3949, 0.7921, 0.8011], ["O", "2i", 0.0428, 0.6039, 0.8377], ["O", "2i", 0.1713, 0.801, 0.5523], ["O", "2i", 0.2795, 0.0147, 0.2768], ["O", "2i", 0.3576, 0.1866, 0.955], ["O", "2i", 0.4471, 0.4088, 0.6451]], "relaxed_in": "r²SCAN+U (U = 2.4 eV on Ni)", "before_relaxation": {"source": "a calculated one from the Alexandria database", "space_group": "P-1", "cell": {"a": 5.211, "b": 5.22, "c": 8.013, "alpha": 108.26, "beta": 101.52, "gamma": 100.6}, "sites": [["Li", "1a", 0, 0, 0], ["Li", "2i", 0.0821, 0.2016, 0.7026], ["Li", "2i", 0.2749, 0.5879, 0.0981], ["Ni", "1f", 0.5, 0, 0.5], ["Ni", "2i", 0.1998, 0.3967, 0.3997], ["Sn", "2i", 0.3955, 0.7919, 0.8008], ["O", "2i", 0.0427, 0.603, 0.8367], ["O", "2i", 0.1641, 0.7974, 0.5532], ["O", "2i", 0.2764, 0.0153, 0.2723], ["O", "2i", 0.3589, 0.1891, 0.9543], ["O", "2i", 0.4486, 0.4075, 0.643]]}}, "notes_on_the_results": {"notes": ["Through its 6 O, Li1 shares edges with 6 Li, 2 Ni and 4 Sn, and corners with 4 Li (Li–O–Li 174 to 175°) and 2 Ni. Through its 6 O, Li2 shares edges with 5 Li, 5 Ni and 2 Sn, and corners with 1 Li (Li–O–Li 174°), 2 Ni and 3 Sn. Through its 6 O, Li3 shares edges with 7 Li, 2 Ni and 3 Sn, and corners with 1 Li (Li–O–Li 175°), 3 Ni and 2 Sn. Through its 6 O, Ni1 shares edges with 6 Li, 4 Ni and 2 Sn, and corners with 2 Li, 2 Ni (Ni–O–Ni 176°) and 2 Sn. Through its 6 O, Ni2 shares edges with 5 Li, 4 Ni and 3 Sn, and corners with 5 Li and 1 Ni (Ni–O–Ni 176°). Through its 6 O, Sn shares edges with 7 Li, 4 Ni and 1 Sn, and corners with 5 Li and 1 Ni.", "Another structure of this formula, one from the Materials Project in space group P1, lies 3 meV per atom below the crystal, which counts as a tie, and has nearly the same volume.", "The magnetic order is undecided, since the lowest states are too close to rank with confidence.", "The gap depends on the order: in r²SCAN+U and on the same k-points, another state, with opposed spins and no net moment, has a gap that is 0.10 eV wider.", "Occupations of the d shells' natural orbitals, out of 1 for each spin, with U = 2.4 eV on Ni: Ni1, majority 1.00 × 3, 0.99, 0.76 and minority 1.00 × 3, 0.27, 0.17; Ni2, majority 1.00 × 3, 0.99, 0.97 and minority 1.00 × 3, 0.17, 0.15.", "The electrons with a U may settle in several states, and this is the lowest that a search found in this cell.", "The band gap is indirect, from a point near k = (0.11, 0.26, −0.35) to the zone-boundary point k = (0.5, −0.5, 0). Both edges of the gap belong to the majority spin. The least direct gap within one spin lies at a point near k = (0.13, 0.21, −0.45). Here k is in the reciprocal axes of the conventional cell."]}, "run_times": {"relaxation_and_ground_state": ["The learned potential PET-OMat, first guess at the structure, which DFT may not use (20 atoms): 12 s on 4 vCPUs (AMD EPYC).", "r²SCAN+U single point, 34 runs: from 7 s (20 atoms, 120 k-points, light settings) to 52 s (40 atoms, 120 k-points, spin-polarised) on 16 vCPUs (AMD EPYC), summing to 12 min.", "r²SCAN+U single point, 2 runs (20 atoms, 36 k-points, spin-polarised, light settings): 14 s each on 4 vCPUs (AMD EPYC).", "r²SCAN+U search for the lowest filling of the orbitals, 2 runs (20 atoms, 18 k-points, spin-polarised, light settings): 15 to 52 s each on 4 vCPUs.", "r²SCAN+U relaxation, 2 runs (20 atoms, spin-polarised): 36 s (120 k-points, 9 steps) and 49 s (216 k-points, 10 steps) on 16 vCPUs (AMD EPYC).", "r²SCAN+U single point with band energies, 4 runs (20 atoms, spin-polarised): from 13 s (75 k-points, bands at 21 k-points) to 36 s (240 k-points, bands at 348 k-points) on 16 vCPUs (AMD EPYC), summing to 1.8 min.", "r²SCAN+U+SOC single point with band energies (20 atoms, 75 k-points, bands at 21 k-points): 41 s on 16 vCPUs (AMD EPYC).", "Together these used 4.4 vCPU-hours."]}}